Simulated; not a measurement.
{"formula": "KGeH3", "space_group": "P2_1/m", "property": "point defect", "of": {"defect": "interstitial Ge"}, "method": {"name": "r²SCAN supercell at one k-point, searched from several starting structures in PBEsol, corrected for its size, and set against HSE06's band edges", "program": "VASP 6.6.1, with our DFT code for the band edges and the permittivity, and pydefect 0.10.1 for the correction"}, "notes": ["Charges from +4 to 0 were calculated, in a supercell of 60 atoms whose images lie 10.7 Å apart. There, at one mean-value k-point, away from Γ, VASP relaxed 18 defect structures with PBEsol, and then, with r²SCAN, the best at each charge that the defect held. A relaxation stops, often at its first step in the second functional, once it is predicted to gain under 4 meV more in the first or 8 meV in the second, and that gain is counted. One that runs out of steps may have up to 50 meV left. The size correction (after Kumagai and Oba) uses a static permittivity of 5.8 to 7.5 by axis.", "Each charge's spin was chosen at a k-point that splits degenerate levels, and in PBEsol unless another came close there, so a higher one may be the true one. Only its likeliest places were calculated, so a lower one may have been missed. Only the nearest neighbours are listed, so longer bonds may be left out.", "The remaining notes are on the crystal's structure and ground state.", "The gap in r²SCAN is typically 20 to 30% too narrow, by our tests."], "caution": "Some of these results are doubtful; see the notes after them.", "values": {"stable_charges": null, "transition_levels": null, "formation_energy_with_fermi_level_at_valence_band_top_eV": null, "formation_energy_with_fermi_level_in_mid_gap_eV": null}, "structure": {"cell": {"a": 4.789, "b": 5.369, "c": 6.956, "beta": 110.13}, "sites": [["K", "2e", 0.1412, 0.25, 0.2529], ["Ge", "2e", 0.3817, 0.25, 0.8195], ["H", "2e", 0.7221, 0.25, 0.8363], ["H", "4f", 0.3018, 0.0346, 0.649]], "relaxed_in": "r²SCAN", "starting_structure": "a calculated one, made by putting other elements into a structure from the Materials Project or the Crystallography Open Database and relaxing it with the learned potential PET-OMat"}, "ground_state": {"method": "r²SCAN", "program": "our DFT code", "energy_above_hull_meV_per_atom": 0, "magnetic_order": "none"}, "notes_on_the_results": {"notes": ["The band edges are HSE06's, by our DFT code, 3.1 eV apart. Aligned by the mean electrostatic potential, HSE06's valence-band top lies 0.22 eV below r²SCAN's, and its conduction-band bottom 0.28 eV above r²SCAN's, whose gap is 2.61 eV with the supercell's settings. Unless it is said below, a deep level stays put while those edges move, so its depth changes by that edge's shift.", "The defect's levels aren't settled, since at a charge of +4 the whole cell rearranged. Started from the same rearrangement, the perfect supercell gains nothing that matters in PBEsol, so the rearrangement is the defect's own, and reaches too far for this cell.", "The study goes on without counting those runs of the defect, so none of the numbers below is settled. That leaves no calculated state at a charge of +4, though one there may be stable. It may lie far lower, so any formation energy below may be far too high, and any charge beyond those that were calculated is a guess. As the Fermi level rises through the gap, the defect's charge goes from +2 to 0. (+2/0) lies 0.94 eV above the valence-band top and 2.18 eV below the conduction-band bottom. It takes more than one electron at once (negative U), and there the charge +1 lies 0.18 eV higher.", "At a charge of +2, it has 3 Ge at 2.44 to 2.48 Å, 1 H at 2.62 Å and 3 K at 3.12 to 3.47 Å, and 4 H atoms have moved 1.8 to 2.3 Å off their sites. At a charge of 0, it has 1 H at 1.59 Å, and one H atom has moved 1.6 Å away from it.", "Formation energy, not settled: 1.77 eV with the Fermi level in mid-gap (−0.10 eV at the valence-band top and 1.77 eV at the conduction-band bottom), with a chemical potential, counted from the element at 0 K, of 0.00 eV for Ge, in equilibrium with elemental Ge and solid KGeH (structure by analogy). By these energies the crystal can't form from H₂ at 1000 K and 1 bar (−0.71 eV for H), so the growth that needs the least of that gas is taken, whether or not it is the best. Under the conditions that favour it least, it costs 0.13 eV more. Where the energy is below zero, the defect would form until it had moved the Fermi level.", "At a charge of +2 the defect can capture an electron from the conduction-band bottom, which frees 2.00 eV. Its luminescence isn't settled, since with the atoms held the charge of +1 didn't stay on the defect, so these numbers are only for information. The atoms then rearrange, by 17.2 amu^½ Å in mass-weighted distance, and give 1.35 eV to phonons, so the emission peaks at 0.64 eV. Of that relaxation, 0.29 eV is the correction for the cell's size, mostly for the ions' polarisation beyond it. The motion and its forces are only those within the cell. An atom moves by 1.5 Å or more, so that distance is too long if a like site lies nearer. By the forces that set off that motion, the phonons' mean energy is 26 meV, and so the Huang–Rhys factor is 52. That makes the band 0.44 eV wide at half its height in the cold, and 0.65 eV at 300 K. The two states' parabolas cross 0.08 eV up, which is the classical barrier to capture without light. Any error in HSE06's gap passes into these energies. This capture is at the level (+2/+1), 1.12 eV above the valence-band top and 2.00 eV below the conduction-band bottom. That isn't among the levels above, since the state at a charge of +1 misses being stable by 0.18 eV where it comes nearest. In that state, with one unpaired electron and 61% of the atoms' spin on two Ge, it has 1 H at 1.58 Å, and 3 H atoms have moved 1.2 to 1.4 Å off their sites.", "At a charge of +4, +2 and 0 at least one starting structure didn't settle, or rearranged the whole cell, and is left out. No run was made at a negative charge, since the search stops where PBEsol shows no level of the defect's own for more electrons, so such a state isn't ruled out.", "These further numbers aren't settled. A state at a charge of +4 isn't counted, since the whole cell rearranged. If it is counted, then by r²SCAN's own states, at +4, +3, +2, +1 and 0, (+4/+2) lies 0.25 eV above the valence-band top.", "Another form of this crystal is 3 meV per atom lower, so this one may be unstable to a distortion that this supercell can't hold."], "on_the_method": {"known_error": "This sort of defect wasn't checked systematically, but donors' levels deeper than 0.1 eV were 0.4 eV from measured ones on average, and anion vacancies' 0.6 eV; formation energies were 0.5 eV off for Schottky and Frenkel pairs, nearly all in halides, and a like calculation of neutral oxygen vacancies was 0.8 eV off."}}, "run_times": {"this_property": ["Our DFT code, r²SCAN single point, 2 runs (10 atoms): 7 s (60 k-points) and 13 s (216 k-points) on 4 vCPUs (Intel Xeon).", "Our DFT code, HSE06 single point (10 atoms, 60 k-points): 35 s on 16 vCPUs (Intel Xeon).", "Our DFT code, r²SCAN single point with band energies (10 atoms, 126 k-points, bands at 4 k-points): 11 s on 4 vCPUs (Intel Xeon).", "Our DFT code, r²SCAN DFPT Γ-point phonons, permittivity and Born charges with their ground state (10 atoms, 90 k-points, further k-points of its own for the field's response): 31 s on 16 vCPUs (Intel Xeon).", "pydefect, finite-size charge corrections, 23 runs: 2 to 3 s each on 4 vCPUs (Intel Xeon), summing to 49 s.", "Its runs, timed or not, include those on the perfect crystal, and any on an element, but not those behind its hull of competing phases."]}}